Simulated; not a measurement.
{"series": "The ions of TaF2X, in the gas", "what_changes": "the ligand X", "about": "These values are gathered from the members' own records, and the series may have further members that aren't given here. A pair of members is compared in the methods that have both. The methods disagree on it if two put it in opposite orders, each by more than any stated margin, and it's otherwise too close to tell if one is within that margin. Signs are counted likewise. A percentage is null where the mean size is within the margin. Agreement between methods doesn't show that they're right.", "quantities": [{"quantity": "the vertical ionisation energy, in eV", "methods_and_checks": ["Single points in PySCF, in a triple-zeta basis with diffuse functions (quadruple zeta for CCSD(T)), on ωB97X-D3(BJ) structures, with a shared spin–orbit shift and, unless the value is vertical, zero-point energy. A member may never have been made. The check that follows covers only the members that are marked as within it. On 24 measured vertical ionisation energies of transition metals' compounds (d⁰ and d¹⁰ halides and oxides, metallocenes and two carbonyls), ωB97M-V is off by a mean of 0.22 eV (2.3%), which passes the limit of 5% that was set beforehand, as do its trends."], "members": [{"member": "TaHF2 (X = H)", "note": "The singlet of TaHF2 lies too close to its triplet to be sure of its spin.", "ωB97M-V": 8.44, "PBE0-D3(BJ)": 8.52, "r²SCAN-D4": 8.46, "B2GP-PLYP-D3(BJ)": 8.39, "CCSD(T)": 8.41}, {"member": "TaF3 (X = F)", "ωB97M-V": 8.4, "PBE0-D3(BJ)": 8.23, "r²SCAN-D4": 8.09, "B2GP-PLYP-D3(BJ)": 8.29, "CCSD(T)": 8.35}, {"member": "TaF2(NH2) (X = NH2, amido)", "ωB97M-V": 7.28, "PBE0-D3(BJ)": 7.1, "r²SCAN-D4": 6.97, "B2GP-PLYP-D3(BJ)": 7.17, "CCSD(T)": 7.24}, {"member": "TaF2(OH) (X = OH, hydroxo)", "ωB97M-V": 7.68, "PBE0-D3(BJ)": 7.51, "r²SCAN-D4": 7.37, "B2GP-PLYP-D3(BJ)": 7.57, "CCSD(T)": 7.64}], "agreement": {"margin": 0.05, "all methods": {"on_each_member's_sign": {"agree": 4, "disagree": 0}, "on_each_pair's_order": {"agree": 5, "disagree": 0, "too_close_to_tell": 1}}, "PBE0-D3(BJ) against ωB97M-V": {"on_each_member's_sign": {"agree": 4, "disagree": 0}, "on_each_pair's_order": {"agree": 5, "disagree": 0, "too_close_to_tell": 1}, "mean_difference": -0.11, "mean_absolute_difference_as_percent_of_the_mean_size": 1.9, "mean_absolute_difference_in_changes_between_members_as_percent_of_their_mean_size": 18.6}, "r²SCAN-D4 against ωB97M-V": {"on_each_member's_sign": {"agree": 4, "disagree": 0}, "on_each_pair's_order": {"agree": 5, "disagree": 0, "too_close_to_tell": 1}, "mean_difference": -0.227, "mean_absolute_difference_as_percent_of_the_mean_size": 3.0, "mean_absolute_difference_in_changes_between_members_as_percent_of_their_mean_size": 23.6}, "B2GP-PLYP-D3(BJ) against ωB97M-V": {"on_each_member's_sign": {"agree": 4, "disagree": 0}, "on_each_pair's_order": {"agree": 5, "disagree": 0, "too_close_to_tell": 1}, "mean_difference": -0.095, "mean_absolute_difference_as_percent_of_the_mean_size": 1.2, "mean_absolute_difference_in_changes_between_members_as_percent_of_their_mean_size": 4.3}, "CCSD(T) against ωB97M-V": {"on_each_member's_sign": {"agree": 4, "disagree": 0}, "on_each_pair's_order": {"agree": 5, "disagree": 0, "too_close_to_tell": 1}, "mean_difference": -0.04, "mean_absolute_difference_as_percent_of_the_mean_size": 0.5, "mean_absolute_difference_in_changes_between_members_as_percent_of_their_mean_size": 1.4}}}, {"quantity": "the adiabatic ionisation energy, in eV", "methods_and_checks": ["Single points in PySCF, in a triple-zeta basis with diffuse functions (quadruple zeta for CCSD(T)), on ωB97X-D3(BJ) structures, with a shared spin–orbit shift and, unless the value is vertical, zero-point energy. A member may never have been made. Each ion has the lowest form that any start reached. Other isomers weren't searched for, and may lie lower. The check that follows covers only the members that are marked as within it. On 23 measured adiabatic ionisation energies of transition metals' compounds (small oxides, carbonyls, Cp compounds and three monofluorides), ωB97M-V is off by a mean of 0.22 eV (2.9%), which passes the limit of 5% that was set beforehand, as do its trends."], "members": [{"member": "TaHF2 (X = H)", "note": "The singlet of TaHF2 lies too close to its triplet to be sure of its spin.", "ωB97M-V": 8.12, "PBE0-D3(BJ)": 8.16, "r²SCAN-D4": 8.1, "B2GP-PLYP-D3(BJ)": 8.1, "CCSD(T)": 8.16}, {"member": "TaF3 (X = F)", "ωB97M-V": 8.29, "PBE0-D3(BJ)": 8.1, "r²SCAN-D4": 7.97, "B2GP-PLYP-D3(BJ)": 8.19, "CCSD(T)": 8.27}, {"member": "TaF2(NH2) (X = NH2, amido)", "ωB97M-V": 7.2, "PBE0-D3(BJ)": 7.01, "r²SCAN-D4": 6.88, "B2GP-PLYP-D3(BJ)": 7.1, "CCSD(T)": 7.19}, {"member": "TaF2(OH) (X = OH, hydroxo)", "ωB97M-V": 7.58, "PBE0-D3(BJ)": 7.39, "r²SCAN-D4": 7.27, "B2GP-PLYP-D3(BJ)": 7.48, "CCSD(T)": 7.57}], "agreement": {"margin": 0.05, "all methods": {"on_each_member's_sign": {"agree": 4, "disagree": 0}, "on_each_pair's_order": {"agree": 5, "disagree": 1}}, "PBE0-D3(BJ) against ωB97M-V": {"on_each_member's_sign": {"agree": 4, "disagree": 0}, "on_each_pair's_order": {"agree": 5, "disagree": 1}, "mean_difference": -0.132, "mean_absolute_difference_as_percent_of_the_mean_size": 2.0, "mean_absolute_difference_in_changes_between_members_as_percent_of_their_mean_size": 18.1}, "r²SCAN-D4 against ωB97M-V": {"on_each_member's_sign": {"agree": 4, "disagree": 0}, "on_each_pair's_order": {"agree": 5, "disagree": 1}, "mean_difference": -0.242, "mean_absolute_difference_as_percent_of_the_mean_size": 3.1, "mean_absolute_difference_in_changes_between_members_as_percent_of_their_mean_size": 23.9}, "B2GP-PLYP-D3(BJ) against ωB97M-V": {"on_each_member's_sign": {"agree": 4, "disagree": 0}, "on_each_pair's_order": {"agree": 6, "disagree": 0}, "mean_difference": -0.08, "mean_absolute_difference_as_percent_of_the_mean_size": 1.0, "mean_absolute_difference_in_changes_between_members_as_percent_of_their_mean_size": 6.3}, "CCSD(T) against ωB97M-V": {"on_each_member's_sign": {"agree": 4, "disagree": 0}, "on_each_pair's_order": {"agree": 6, "disagree": 0}, "mean_difference": 0.0, "mean_absolute_difference_as_percent_of_the_mean_size": 0.3, "mean_absolute_difference_in_changes_between_members_as_percent_of_their_mean_size": 4.7}}}, {"quantity": "the adiabatic electron affinity, in eV", "methods_and_checks": ["Single points in PySCF, in a triple-zeta basis with diffuse functions (quadruple zeta for CCSD(T)), on ωB97X-D3(BJ) structures, with a shared spin–orbit shift and, unless the value is vertical, zero-point energy. A member may never have been made. Each ion has the lowest form that any start reached. Other isomers weren't searched for, and may lie lower. The check that follows covers only the members that are marked as within it. On 36 measured adiabatic electron affinities of transition metals' compounds (mostly oxides and carbonyls, with only two halides), ωB97M-V is off by a mean of 0.20 eV (9.8%), which passes the limit of 12% that was set beforehand, as do its trends."], "members": [{"member": "TaHF2 (X = H)", "note": "The singlet of TaHF2 lies too close to its triplet to be sure of its spin.", "ωB97M-V": 0.84, "PBE0-D3(BJ)": 0.74, "r²SCAN-D4": 0.75, "B2GP-PLYP-D3(BJ)": 0.85, "CCSD(T)": 0.96}, {"member": "TaF3 (X = F)", "ωB97M-V": 0.69, "PBE0-D3(BJ)": 0.75, "r²SCAN-D4": 0.76, "B2GP-PLYP-D3(BJ)": 0.73, "CCSD(T)": 0.76}, {"member": "TaF2(NH2) (X = NH2, amido)", "ωB97M-V": 0.52, "PBE0-D3(BJ)": 0.61, "r²SCAN-D4": 0.61, "B2GP-PLYP-D3(BJ)": 0.59, "CCSD(T)": 0.65}, {"member": "TaF2(OH) (X = OH, hydroxo)", "ωB97M-V": 0.42, "PBE0-D3(BJ)": 0.53, "r²SCAN-D4": 0.57, "B2GP-PLYP-D3(BJ)": 0.48, "CCSD(T)": 0.54}], "agreement": {"margin": 0.05, "all methods": {"on_each_member's_sign": {"agree": 4, "disagree": 0}, "on_each_pair's_order": {"agree": 4, "disagree": 0, "too_close_to_tell": 2}}, "PBE0-D3(BJ) against ωB97M-V": {"on_each_member's_sign": {"agree": 4, "disagree": 0}, "on_each_pair's_order": {"agree": 5, "disagree": 0, "too_close_to_tell": 1}, "mean_difference": 0.04, "mean_absolute_difference_as_percent_of_the_mean_size": 14.6, "mean_absolute_difference_in_changes_between_members_as_percent_of_their_mean_size": 46.2}, "r²SCAN-D4 against ωB97M-V": {"on_each_member's_sign": {"agree": 4, "disagree": 0}, "on_each_pair's_order": {"agree": 4, "disagree": 0, "too_close_to_tell": 2}, "mean_difference": 0.055, "mean_absolute_difference_as_percent_of_the_mean_size": 16.2, "mean_absolute_difference_in_changes_between_members_as_percent_of_their_mean_size": 51.7}, "B2GP-PLYP-D3(BJ) against ωB97M-V": {"on_each_member's_sign": {"agree": 4, "disagree": 0}, "on_each_pair's_order": {"agree": 6, "disagree": 0}, "mean_difference": 0.045, "mean_absolute_difference_as_percent_of_the_mean_size": 7.3, "mean_absolute_difference_in_changes_between_members_as_percent_of_their_mean_size": 14.0}, "CCSD(T) against ωB97M-V": {"on_each_member's_sign": {"agree": 4, "disagree": 0}, "on_each_pair's_order": {"agree": 6, "disagree": 0}, "mean_difference": 0.11, "mean_absolute_difference_as_percent_of_the_mean_size": 17.8, "mean_absolute_difference_in_changes_between_members_as_percent_of_their_mean_size": 12.6}}}, {"quantity": "the peak of the total cross section for ionisation by electrons, in Å²", "methods_and_checks": ["The binary-encounter-Bethe (BEB) model, on PySCF's Hartree–Fock orbitals with its threshold moved to DFT's ionisation energy, or on G₀W₀'s levels from ωB97X-D3(BJ). Both have core potentials beyond Ne. On 1 measured peak cross section of a transition metal's compound, BEB on Hartree–Fock's levels is off by 0.30 Å² (2.0%), but that is too few to judge."], "members": [{"member": "TaHF2 (X = H)", "note": "The singlet of TaHF2 lies too close to its triplet to be sure of its spin.", "BEB on Hartree–Fock's levels": 6.69, "BEB on G₀W₀'s levels": 7.8}, {"member": "TaF3 (X = F)", "BEB on Hartree–Fock's levels": 6.88, "BEB on G₀W₀'s levels": 8.19}, {"member": "TaF2(NH2) (X = NH2, amido)", "BEB on Hartree–Fock's levels": 8.91, "BEB on G₀W₀'s levels": 10.4}, {"member": "TaF2(OH) (X = OH, hydroxo)", "BEB on Hartree–Fock's levels": 7.99, "BEB on G₀W₀'s levels": 9.44}], "agreement": {"BEB on G₀W₀'s levels against BEB on Hartree–Fock's levels": {"on_each_member's_sign": {"agree": 4, "disagree": 0}, "on_each_pair's_order": {"agree": 6, "disagree": 0}, "mean_difference": 1.34, "mean_absolute_difference_as_percent_of_the_mean_size": 17.6, "mean_absolute_difference_in_changes_between_members_as_percent_of_their_mean_size": 16.5}}}, {"quantity": "the mean static electronic polarisability, in Å³", "methods_and_checks": ["ωB97M-V without its VV10 term, in PySCF, with all electrons in x2c-TZVPPall and diffuse functions. The polarisability is the electronic part alone, from the dipole in small static fields. The check that follows covers only the members that are marked as within it. On 16 measured polarisabilities (of hydrides, halides, three metallocenes and OsO4), ωB97M-V is off by a mean of 0.31 Å³ (3.6%), which passes the limit of 6% that was set beforehand, as do its trends."], "members": [{"member": "TaHF2 (X = H)", "note": "The singlet of TaHF2 lies too close to its triplet to be sure of its spin.", "ωB97M-V": 6.95}, {"member": "TaF3 (X = F)", "ωB97M-V": 7.23}, {"member": "TaF2(NH2) (X = NH2, amido)", "ωB97M-V": 9.27}, {"member": "TaF2(OH) (X = OH, hydroxo)", "ωB97M-V": 8.19}]}]}